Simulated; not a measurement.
{"formula": "RhIrZn2", "space_group": "Cm", "property": "orbital make-up of the electronic states", "method": {"name": "r²SCAN, with Löwdin's projections of the states", "program": "our DFT code", "known_error": "In our tests on 61 crystals, our DFT code and VASP agreed within 0.05 eV on a centre and 1 point on a share nine times in ten, but another choice of orbitals often changes a share by 10 to 60% of itself, and typically moves a centre by 0.1 eV, or by 0.3 for an early metal's d and 0.7 for a metal's p."}, "notes": ["Our DFT code projects the states on free atoms' orbitals, made orthogonal by Löwdin's method, and our own script averages over energy, so counts and shares are approximate.", "A shell's centre is the mean energy of the middle 80% of its filled states, over all its element's atoms, and its marks are the means around their 10% and 90% points. Its count includes its share of the bonds, so a formally empty shell has one too.", "In our tests against measurement (in arXiv:1505.05245 and arXiv:2007.11150), r²SCAN put the d states of Zn and Cd 1.6 to 3.2 eV too high.", "Energies are from the Fermi level, and states are counted down to −12 eV, or −17 for Zn 3d. A shell may have gaps between its marks, so its centre is a mean and needn't be a level. Weight in a distant band can pull a mark far out, and the centre too.", "Densities of states are of both spins, and are converged to about 5%, except beside narrow peaks and in dips. Those at the Fermi level are averaged over about 0.1 eV, so beside a steep edge they take in its tail.", "The rest of the states lies in shells that aren't named, such as most elements' outer s, or in no orbital, as between the atoms. Most metals' empty p shells aren't projected on, so their neighbours' counts and shares take in part of that weight.", "These states are calculated without spin–orbit coupling, which would split Ir 5d."], "structure": {"cell": {"a": 9.59, "b": 2.778, "c": 4.475, "beta": 113.09}, "sites": [["Rh", "2a", 0, 0, 0], ["Ir", "2a", 0.2659, 0, 0.5927], ["Zn", "2a", 0.5175, 0, 0.5057], ["Zn", "2a", 0.7493, 0, 0.0873]], "relaxed_in": "r²SCAN", "starting_structure": "a calculated one from the Alexandria database"}, "values": {"filled_shells": {"Rh 4d": {"electrons_per_atom": 8.6, "centre_eV": -2.58, "lower_mark_eV": -5.3, "upper_mark_eV": -0.8}, "Ir 5d": {"electrons_per_atom": 8.3, "centre_eV": -2.88, "lower_mark_eV": -5.8, "upper_mark_eV": -0.8}, "Zn 3d": {"electrons_per_atom": 10.0, "centre_eV": -7.28, "lower_mark_eV": -7.8, "upper_mark_eV": -6.4}}, "states_at_the_fermi_level_per_eV_per_atom": 0.3, "mean_states_per_eV_per_atom_in_ranges_from_the_fermi_level": {"−1.5 to 0 eV": 0.83, "−0.3 to 0 eV": 0.3, "0 to 0.3 eV": 0.34, "0 to 1.5 eV": 0.44}, "shares_at_the_fermi_level_percent": {"Ir 5d": 35, "Rh 4d": 32, "Zn 3d": 2, "the rest": 31}, "states_at_the_fermi_level_per_eV_per_atom_of_its_element": {"Rh 4d": 0.38, "Ir 5d": 0.43, "Zn 3d": 0.011}}, "ground_state": {"method": "r²SCAN", "program": "our DFT code", "energy_above_hull_meV_per_atom": 43, "magnetic_order": "none"}, "notes_on_the_results": {"notes": ["Within 1.5 eV of the Fermi level the density of states, per eV and atom and averaged over about 0.1 eV, is highest (1.14) at −0.90 eV. Within 1.5 eV of the Fermi level it is lowest (0.28) at the upper end of that range."]}, "run_times": {"this_property": ["Our DFT code, r²SCAN single point with density of states (4 atoms, 1,521 k-points, 10,000-point k-mesh for the density of states): 35 s on 16 vCPUs (AMD EPYC)."]}}